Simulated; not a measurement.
{"formula": "Zr5AsP4", "space_group": "Immm", "property": "relaxed structure and formation energy", "method": {"name": "r²SCAN", "program": "dft", "known_error": "On compounds other than oxides and halides in our tests, it missed measured formation enthalpies by 0.06 eV per atom and volumes by 1.6% on average. Its competing phases and elements may have used any of our builds. Put on one zero, their energies agreed within 0.13 meV per atom in nine of ten, but about one magnetic run in fifty ended in another state."}, "notes": ["A learned potential took the relaxation's first steps, and DFT finished it. No distortion of lower symmetry was looked for, except any that an order of spins or orbitals brings, so the crystal may be unstable against one.", "The hull is built from a list of measured and predicted phases of these elements, in the same method. Most of those were relaxed by a learned potential and then loosely by DFT, which in a few left the potential's cell as it was.", "In our tests the cohesive energies of 22 transition metals missed by 0.4 eV per atom on average, and a compound carries its elements' errors in proportion.", "The states at the Fermi level are averaged over about 0.1 eV.", "A label such as Zr1 counts that element's sites, in the structure's order.", "Our list of phases has no other structure of this formula, so none was compared."], "structure": {"cell": {"a": 3.761, "b": 5.329, "c": 18.839}, "sites": [["Zr", "2a", 0, 0, 0], ["Zr", "4i", 0, 0, 0.1999], ["Zr", "4i", 0, 0, 0.3942], ["As", "2d", 0.5, 0, 0.5], ["P", "4j", 0.5, 0, 0.0999], ["P", "4j", 0.5, 0, 0.2982]], "relaxed_in": "r²SCAN", "before_relaxation": {"source": "a calculated one from the Alexandria database", "space_group": "Immm", "cell": {"a": 3.768, "b": 5.324, "c": 18.924}, "sites": [["Zr", "2a", 0, 0, 0], ["Zr", "4i", 0, 0, 0.1998], ["Zr", "4i", 0, 0, 0.394], ["As", "2d", 0.5, 0, 0.5], ["P", "4j", 0.5, 0, 0.0999], ["P", "4j", 0.5, 0, 0.298]]}}, "values": {"formation_energy_eV_per_atom": -1.463, "energy_above_hull_meV_per_atom": 72, "cohesive_energy_eV_per_atom": 5.95, "band_gap_eV": 0.0, "states_at_fermi_level_per_eV_per_atom": 0.45, "unenhanced_sommerfeld_coefficient_mJ_per_K2_per_mol_of_atoms": 1.06, "density_g_per_cm3": 5.76, "volume_Å3_per_atom": 18.88, "magnetic_order": "none", "dimensions_of_bonding": 3, "is_polar": false, "nearest_neighbours_Å": {"Zr–P": 2.61, "Zr–As": 2.66}, "neighbours": {"Zr1": "4 P at 2.66 Å, 2 As at 2.66 Å and 12 Zr (2 at 3.76, 2 at 3.77 and 8 at 3.82 Å) [ZrP₄As₂ octahedron]", "Zr2": "6 P (2 at 2.64 and 4 at 2.66 Å) and 12 Zr at 3.66 to 3.77 Å [ZrP₆ octahedron]", "Zr3": "4 P (2 at 2.61 and 2 at 2.67 Å), 2 As at 2.74 Å and 11 Zr at 3.66 to 3.82 Å [ZrP₄As₂ octahedron]", "As": "6 Zr (2 at 2.66 and 4 at 2.74 Å)", "P1": "6 Zr (4 at 2.66 and 2 at 2.67 Å)", "P2": "6 Zr (2 at 2.61, 2 at 2.64 and 2 at 2.66 Å)"}, "lowest_mixture_of_other_formulas": [{"formula": "ZrP", "space_group": "P6_3/mmc", "share_of_atoms": 0.6, "formation_energy_eV_per_atom": -1.557, "structure_is_from": "the Materials Project"}, {"formula": "Zr2AsP", "space_group": "P6_3/mmc", "share_of_atoms": 0.4, "formation_energy_eV_per_atom": -1.499, "structure_is_by_analogy": true}], "energy_above_that_mixture_meV_per_atom": 72}, "notes_on_the_results": {"notes": ["Through their 2 As and 4 P, Zr1 and Zr3 each share edges with 12 Zr, and corners with 6 Zr (Zr–P/As–Zr 175 to 180°). Through its 6 P, Zr2 shares edges with 12 Zr, and corners with 6 Zr (Zr–P–Zr 178 to 180°).", "The formation energy is relative to ω-Zr (lower in r²SCAN than its usual form), black As (not its usual form) and black P (measured enthalpies usually start from red P or else from white P, which lies higher).", "No lower state came from starting with parallel spins."]}, "run_times": {"relaxation_and_ground_state": ["The learned potential PET-MAD, first guess at the structure, which DFT may not use (10 atoms): 10 s on 4 vCPUs (AMD EPYC).", "r²SCAN single point, 5 runs (10 atoms): from 12 s (160 k-points, light settings) to 27 s (480 k-points) on 4 vCPUs (Intel Xeon), summing to 1.7 min.", "r²SCAN relaxation, 2 runs (10 atoms): 8 s (240 k-points, 5 steps) and 13 s (480 k-points, 4 steps) on 16 vCPUs (Intel Xeon).", "r²SCAN single point with band energies (10 atoms, 288 k-points, bands at 216 k-points): 9 s on 16 vCPUs (Intel Xeon).", "Together these used 15 vCPU-minutes."]}}